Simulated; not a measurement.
{"film": "amorphous In–Ga–Zn oxide (In:Ga:Zn = 2:3:1)", "defect": "one added H", "method": "Plane-wave PAW DFT in VASP 6.6.1, with the potentials In_d, Ga_d_GW, Zn, O and H, at 450 eV, in a periodic amorphous cell of about 72 metal atoms, made self-consistent at the one k-point (¼, ¼, ¼). Each run begins with a rough one in PBEsol, which in a charged cell gives a BRMIX warning, as it starts from neutral atoms. Every run is a single point at a structure that r²SCAN relaxed in our DFT code, in a cell that a learned potential had quenched. A defect's structure is a minimum from a search about one site. It needn't be the lowest there, nor its charge the stable one. The cell has one defect for about 100 O, and a uniform background cancels any charge. Its O are matched to the perfect film's by the least movement, which also names any vacant site, and a distance from the defect is from the nearest of that site and its H. The O K edge is the absorption of X-rays by one O's 1s electron, in the dipole approximation, as the mean of three polarisations. The cell is made self-consistent, without spin, with a whole 1s electron or half of one taken from that O and from the cell, in the meta-GGA r²SCAN or LAK. With that density held, the empty levels are found at four special k-points. A line's energy is its level, plus the cost in total energy of the whole hole in the same functional, plus one constant for each method, which puts crystalline ZnO's highest peak at 537.6 eV, the median of seven published spectra, which span 1.1 eV. Lines are Gaussians, 1 eV wide at half height, and there are no vibrations or excitations of a second electron. Everything is for 528 to 548 eV. The edge is where the cross-section first reaches 0.25 Mb, the mean energy is weighted by it, and a peak is a maximum that stands out by 3% of the highest. An initial-state shift is the depth of r²SCAN's 1s level with no hole, less the mean in the perfect cell. For that, the levels of the half of the atoms that lie furthest from the defect are aligned with the perfect cell's. The O is the hydroxyl's, or at a vacancy the one within 4 Å whose level the vacancy changes most, up or down. It's compared with the O at the same site of the perfect film. A film's spectrum would be the mean over all its O. The initial-state shifts aren't corrected for the charged defect's periodic images or background. In, Ga and Zn count as bonded to O within 2.65, 2.35 and 2.5 Å, and to H within 2.45, 2.2 and 2.25, and H to O within 1.3.", "film's_making": "The film is modelled by 8 cubic, periodic and stoichiometric cells of 174 atoms, with no surface and no hydrogen of their own. A learned potential cooled each from a melt, at 10 K/ps from 1,900 to 700 K, at no pressure. r²SCAN relaxed the cells to zero pressure, though a cube keeps a shear stress of about 1 GPa, and aged them: it put a vacancy (neutral, and +2) or a proton at each O, or a hydride beside each metal atom, relaxed, undid that and relaxed again, and kept any form that was over 0.04 eV lower with no O–O or metal–metal bond. A wider search can still find lower ones. A sputtered or ALD film isn't made so, and its structure may differ.", "known_errors": "At three sites in r²SCAN with a whole hole, a 3×3×3 mesh in place of the four k-points changed the cross-section by 1% on average, and moved the edge and peaks by at most 0.1 eV, though a faint peak can come or go. No larger cell was tried, and no second code has repeated a spectrum.", "lab_check": "Six measured peaks of crystalline β-Ga₂O₃, In₂O₃ and Mg(OH)₂ were compared with our nearest ones. On the scale that we had fixed beforehand, from the highest peaks of ZnO and MgO, r²SCAN's with a whole hole were 1.0 eV off on average, or 30% of the peaks' spacing, which misses our bar of 15%. That matched different peaks of MgO, so after seeing the spectra we set the scale here on ZnO alone. On it the miss is 0.5 eV (15%) with a whole hole in either functional, which is no fresh test. Half a hole does as well on the oxides, but gives no separate first peak in the hydroxide. The heights weren't checked, and we found no measured spectrum of a film like these or of a defect.", "series": "O K edges: added H atoms in amorphous In–Ga–Zn oxide (In:Ga:Zn = 2:3:1)", "cell": {"name": "cell 7, site 93", "atoms_with_no_defect": "In24 Ga36 Zn12 O102", "side_Å": 12.98, "film's_density_g/cm³": 5.81}, "charge": "+1", "hydrogen_is": "a hydroxyl", "atoms_within_4_Å_of_the_defect_or_described_below,_by_their_numbers_in_this_cell,_xyz_in_Å": "H 174: 0.00 0.00 0.00; O 93: 0.03 0.40 -0.89; O 167: 0.17 -1.29 1.38; Zn 69: 1.13 0.34 2.16; Ga 58: -1.18 -2.22 0.46; O 147: -2.37 -0.96 -0.11; In 0: 0.76 -1.17 -2.24; In 3: -2.10 0.35 -1.66; In 10: 1.72 1.87 -1.03; O 166: 2.18 1.45 0.88; O 151: -0.42 -2.76 -1.13; O 170: -1.74 2.07 1.85; O 103: 2.47 -1.91 -1.24; O 108: 2.60 -1.15 1.93; O 129: -1.03 -0.67 -3.22; O 143: 2.33 0.55 -2.50; O 119: -2.32 2.33 -1.07; Ga 38: 1.23 -2.61 2.30; O 142: 0.50 3.44 -1.61; Ga 29: -2.01 0.87 3.21; O 120: -0.82 -0.41 3.80", "about_this_form": ["A wider search in r²SCAN has since found a lower form at this site and charge."], "O": "atom 93", "is": "a hydroxyl's O", "neighbours_(and_how_many_O_each_metal_has)": "In at 2.20 Å (6 O), In at 2.24 Å (5 O), In at 2.26 Å (5 O); H at 0.980 Å", "from_the_defect_Å": 0.98, "in_the_perfect_film": "In at 2.05 Å (4 O), In at 2.08 Å (5 O), In at 2.11 Å (5 O)", "moved_from_there_Å": 0.17, "initial-state_shift_in_r²SCAN_eV": 0.83, "of_which_the_change_from_the_perfect_film_eV": 1.55, "absorption_in_the_perfect_film": {"cross-section_in_Mb_at_every_0.5_eV_from_528_eV": {"r²SCAN, whole hole": "0.00 0.00 0.00 0.00 0.02 0.06 0.14 0.36 0.68 0.83 0.81 0.65 0.47 0.42 0.48 0.62 0.76 0.95 0.99 0.84 0.80 0.87 0.76 0.60 0.49 0.45 0.39 0.34 0.32 0.30 0.28 0.28 0.30 0.31 0.31 0.33 0.36 0.37 0.37 0.38 0.38", "r²SCAN, half a hole": "0.00 0.00 0.00 0.01 0.04 0.09 0.21 0.42 0.62 0.78 0.85 0.73 0.53 0.45 0.51 0.60 0.78 1.03 1.03 0.92 1.03 1.16 1.08 0.87 0.71 0.58 0.48 0.43 0.42 0.39 0.36 0.36 0.36 0.35 0.36 0.38 0.39 0.40 0.41 0.41 0.43", "LAK, whole hole": "0.00 0.00 0.00 0.00 0.02 0.06 0.15 0.39 0.67 0.80 0.78 0.62 0.45 0.42 0.52 0.67 0.79 0.92 0.92 0.78 0.78 0.83 0.70 0.55 0.47 0.43 0.38 0.34 0.32 0.29 0.28 0.28 0.30 0.31 0.31 0.33 0.36 0.36 0.36 0.37 0.38"}, "peaks_in_eV_(and_Mb)": {"r²SCAN, whole hole": "532.7 (0.83), 536.8 (1.01), 538.5 (0.87)", "r²SCAN, half a hole": "532.9 (0.85), 536.7 (1.07), 538.5 (1.16)", "LAK, whole hole": "532.7 (0.81), 536.7 (0.95), 538.4 (0.83)"}, "edge_eV": {"r²SCAN, whole hole": 531.3, "r²SCAN, half a hole": 531.1, "LAK, whole hole": 531.25}, "mean_energy_eV": {"r²SCAN, whole hole": 538.3, "r²SCAN, half a hole": 538.48, "LAK, whole hole": 538.29}}, "absorption_with_the_defect": {"cross-section_in_Mb_at_every_0.5_eV_from_528_eV": {"r²SCAN, whole hole": "0.00 0.00 0.00 0.00 0.00 0.00 0.00 0.00 0.00 0.02 0.06 0.23 0.51 0.75 0.97 1.03 0.87 0.72 0.71 0.81 0.96 1.20 1.37 1.33 1.20 1.00 0.70 0.54 0.48 0.41 0.35 0.32 0.30 0.27 0.26 0.27 0.30 0.29 0.29 0.29 0.31", "r²SCAN, half a hole": "0.00 0.00 0.00 0.00 0.00 0.00 0.00 0.00 0.02 0.04 0.12 0.29 0.45 0.58 0.74 0.76 0.64 0.56 0.61 0.65 0.73 0.95 1.18 1.44 1.76 1.66 1.22 0.94 0.77 0.63 0.52 0.47 0.42 0.38 0.37 0.39 0.38 0.35 0.33 0.35 0.36", "LAK, whole hole": "0.00 0.00 0.00 0.00 0.00 0.00 0.00 0.00 0.00 0.02 0.05 0.19 0.46 0.72 0.98 1.08 0.91 0.72 0.70 0.82 0.96 1.16 1.30 1.27 1.16 1.00 0.72 0.52 0.46 0.41 0.36 0.33 0.30 0.27 0.26 0.27 0.29 0.29 0.29 0.29 0.31"}, "peaks_in_eV_(and_Mb)": {"r²SCAN, whole hole": "535.3 (1.04), 539.1 (1.38)", "r²SCAN, half a hole": "535.3 (0.78), 540.1 (1.80)", "LAK, whole hole": "535.4 (1.08), 539.1 (1.31)"}, "edge_eV": {"r²SCAN, whole hole": 533.54, "r²SCAN, half a hole": 533.39, "LAK, whole hole": 533.63}, "mean_energy_eV": {"r²SCAN, whole hole": 539.26, "r²SCAN, half a hole": 539.97, "LAK, whole hole": 539.27}}, "change_from_the_perfect_film_eV": {"edge": {"r²SCAN, whole hole": 2.24, "r²SCAN, half a hole": 2.29, "LAK, whole hole": 2.38}, "mean energy": {"r²SCAN, whole hole": 0.95, "r²SCAN, half a hole": 1.49, "LAK, whole hole": 0.99}}, "run_times": ["r²SCAN ground state, with core levels and field gradients, in VASP, 2 runs (174 to 175 atoms): 510 to 748 s each on 16 vCPUs (AMD EPYC, Intel Xeon).", "r²SCAN single point with a core hole, and its absorption at that density, in VASP, 2 runs (174 to 175 atoms): 2,023 to 2,946 s each on 16 vCPUs (AMD EPYC, Intel Xeon).", "r²SCAN single point with half a core hole, and its absorption at that density, in VASP, 2 runs (174 to 175 atoms): 2,396 to 2,430 s each on 16 vCPUs (Intel Xeon).", "LAK single point with a core hole, and its absorption at that density, in VASP, 2 runs (174 to 175 atoms): 2,031 to 2,432 s each on 16 vCPUs (AMD EPYC).", "LAK ground state, with core levels and field gradients, in VASP, 2 runs (174 to 175 atoms): 637 to 1,134 s each on 16 vCPUs (Intel Xeon)."]}